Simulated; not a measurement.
{"property": "capture of carriers at a defect's level", "host": "α-quartz SiO₂", "formula": "SiO2", "space_group": "P3_221", "defect": "P on a site of Si next to a vacancy of O", "symbol": "P_Si–v_O", "level": "(+2/+1)", "method": "Every value is calculated by DFT, and not measured, in our plane-wave PAW DFT code. Each is under its method's name: the screened hybrid HSE06; DD-r²SCAN, which is r²SCAN with a share of 1/ε∞ = 0.417 of unscreened exact exchange; the middle-range hybrid HISS; or plain r²SCAN, whose gap is too narrow. The cell has 144 sites, on r²SCAN's lattice, with one mean-value k-point and smooth cutoffs centred on 510 eV (HSE06 and HISS) and 540 eV (DD-r²SCAN and r²SCAN). Each charge's start came from a search of many sites, shapes and spins in r²SCAN and HSE06, on an earlier build. HSE06 relaxed those starts. To find two states that a downhill path joins, one charge's structure is then given the other charge and relaxed. Each method relaxed both states at those spins, and followed each along the line through the minima, with closed shells kept unpolarised. Lower electronic states were searched for at both minima's structures, and not at the other points. The points take a looser SCF tolerance than the default, which moved a test's energy by under 0.2 meV. Where the carrier leaves its orbital on the defect, the difference of the two curves is extended as a straight line. Levels have Kumagai and Oba's correction (Phys. Rev. B 89, 195205), and count from that method's own band edges. The ions beyond the cell are added, as a second vibration that a point charge displaces, to the relaxation energies, Huang–Rhys factors, light, barriers and cross-sections. Cross-sections follow Alkauskas, Yan and Van de Walle (Phys. Rev. B 90, 075202), on each method's anharmonic curves. All take HSE06's electron–phonon coupling with the bands within 26 meV of the edge, uncorrected for the cell's charge, and a point charge's Sommerfeld factor at HSE06's harmonic mean mass. That analysis is by our own code. There is no spin–orbit coupling, dispersion term, vibrational entropy or narrowing of the gap by vibrations.", "lab_check": {"result": "This kind missed most of the marks that were set before it was compared with measurements. Only its levels passed. The figures are HSE06's, mostly for Si, Ge and GaN, and no gate oxide or silicon nitride was checked.", "levels": "Passed in HSE06 and DD-r²SCAN, and missed in the other two. 55 of 57 were found, and missed by 0.13 eV on average (10% of the gap), and by up to 0.67. DD-r²SCAN's missed by 0.13, HISS's by 0.18 and r²SCAN's by 0.28. Differences within a host missed by 0.14 eV, which is 90% of their mean size, though those over 0.2 eV had the right sign in 93% of pairs. The only three in oxides (Ga₂O₃ and ZnO) were all about 0.4 eV too shallow (34 to 71% of their depth). HSE06's gaps of GaN and AlN are 8% too narrow, and the other hybrids' 5 to 16% too wide. Oxides' gaps may be further off.", "relaxation_energies": "Missed. 20 were too large by 0.17 eV on average (53% of the measured mean), as an offset and not a factor, and the other hybrids' were larger still. In GaN about 0.07 eV of that comes from how the measured ones are defined. Changes within a host were good to 28%, and those over 0.1 eV had the right sign in 96% of pairs. Ten phonon energies were 37% too low, largely as they leave out the ions beyond the cell.", "light": "Missed. All 16 energies were too low, by 0.45 eV on average (17%; DD-r²SCAN's missed by 12% and HISS's by 11%) and by up to 1.3 in ZnO, though changes over 0.2 eV within a host all had the right sign. Ten widths in GaN were within 11% on average, but their order was unreliable.", "cross_sections": "Missed badly. 30 of 44 got a value. The 16 that release under three times their relaxation energy were off by a median factor of 10, and by up to 10⁵. The other 14 were off by a median factor of about 6,000, and by up to 10¹⁰ or more, nearly all too low, as were all 7 at attractive centres.", "barriers": "Missed. The cross-sections' own had a value for only 11, which missed by 0.02 eV on average, or as much as their size. Of the 16 classical barriers on the curves, 8 were under 0.1 eV, and the rest were 0.12 to 2.3 eV. So a high barrier or a small cross-section here doesn't show that the real capture is slow."}, "known_error": "A random sample, of 69 levels of 25 defects, was repeated in HSE06 in a cell about twice as large, at one k-point. In gaps over 2 eV the levels moved by 0.3% of the gap on average, the relaxation energies by 1.5% of their mean and the barriers by 5% of theirs. In narrower gaps those were 1.3%, 7% and 27%, the last mostly in a few cases. Cross-sections typically moved under twofold, but at worst by over 10⁵ (in Ge). By the later, fuller set of those repeats, about one in nine distances between the minima, and one in seven Huang–Rhys factors, moved by 10% or more. Searching 26 crossings in all coordinates changed their barriers by about 20% of their mean, and lowered 5 by over 0.1 eV. In a small cell, VASP's HSE06 repeated 172 sums of the two relaxation energies to 0.3% of their mean in the wider gaps, and to 0.5% in the narrower. In one more it ended in another electronic state, and was 55% higher. A barrier that rests on an extended curve is rough. Searching 61 defects again, with three times the random moves, found a lower state at 7 of their 183 stable charges (4%).", "definitions": "Q is the mass-weighted distance along the straight line from the higher charge's minimum (x = 0) to the lower's (x = 1). A charge's relaxation energy is its energy at the other's structure above its own minimum. Its phonon energy is from the cell's curvature along Q about that minimum, and its Huang–Rhys factor counts the phonons in its relaxation. A barrier on the curves is the least classical energy at which the two states meet, with the carrier at its band's edge. Tunnelling or a crossing off the line can make a real activation energy far lower, and a repulsive centre's field adds to it. Marcus's is (released − λ)²/4λ, for the mean relaxation energy λ, where the two are within twofold. A capture is inverted if it releases more than the final charge's relaxation energy. Light's energies are vertical ones, between the level and that band's edge. They're given where they lie in the gap and both charges keep the carrier on the defect, and don't show that it glows. A width is at half height, for a Gaussian. It takes one vibration along the line for all those in the cell, and so is narrower than they would give wherever soft and stiff ones both take part. A cross-section is for direct capture by many phonons alone, into one final structure, and is the coefficient over √(3kT/m), with the density-of-states mass. It leaves out capture through excited or hydrogen-like states, other vibrations, Auger capture and light, so a real one can be far larger. The carrier is taken to be in its band, though many oxides trap holes by themselves. A host's atom between the sites, with an empty site beside it, has sometimes just swung aside by about 1 Å, with its bonds whole. A small v is a vacancy.", "notes_with_values_in_HSE06_unless_they_name_another_method": ["Some of these results are doubtful; see the notes after them."], "band_gap_eV": {"HSE06": 7.82, "DD-r²SCAN": 10.58, "HISS": 8.97, "r²SCAN": 6.61}, "level_above_valence_band_eV": {"HSE06": 1.83, "DD-r²SCAN": 3.66, "HISS": 2.58, "r²SCAN": 1.04}, "distance_between_the_minima_u½Å": {"HSE06": 2.31, "DD-r²SCAN": 2.36, "HISS": 2.37, "r²SCAN": 2.35}, "longest_move_of_an_atom_Å": {"HSE06": 0.31, "DD-r²SCAN": 0.31, "HISS": 0.31, "r²SCAN": 0.32}, "part_of_each_relaxation_energy_from_ions_beyond_the_cell_eV": 0.33, "states": [{"charge": 2, "net_spin_μB": 1, "structure_in_HSE06": "One Si lies between the sites, with 4 O at 1.58 to 1.81 Å. One P lies on a 4-fold site of Si, with 3 O at 1.52 to 1.53 Å. A 2-fold site of O is empty, 3.02 Å from the Si and 1.78 Å from the P. A 4-fold site of Si is empty, 1.41 Å from the Si and 3.21 Å from the P. The two empty sites are 1.62 Å apart. Those two atoms are 4.59 Å apart.", "relaxation_is_a_rough_one_from_an_extended_curve_in": "r²SCAN", "relaxation_energy_eV": {"HSE06": 1.73, "DD-r²SCAN": 1.88, "HISS": 1.86, "r²SCAN": 1.66}, "phonon_energy_meV": {"HSE06": 46, "DD-r²SCAN": 47, "HISS": 47, "r²SCAN": 45}, "Huang_Rhys_factor": {"HSE06": 33.0, "DD-r²SCAN": 35.0, "HISS": 35.0, "r²SCAN": 32.0}}, {"charge": 1, "net_spin_μB": 0, "structure_in_HSE06": "One Si lies between the sites, with 4 O at 1.58 to 1.82 Å. One P lies on a 4-fold site of Si, with 3 O at 1.61 to 1.63 Å. A 2-fold site of O is empty, 3.02 Å from the Si and 1.46 Å from the P. A 4-fold site of Si is empty, 1.40 Å from the Si and 2.92 Å from the P. The two empty sites are 1.62 Å apart. Those two atoms are 4.30 Å apart.", "relaxation_energy_eV": {"HSE06": 1.98, "DD-r²SCAN": 2.1, "HISS": 2.09, "r²SCAN": 1.93}, "phonon_energy_meV": {"HSE06": 52, "DD-r²SCAN": 53, "HISS": 52, "r²SCAN": 50}, "Huang_Rhys_factor": {"HSE06": 34.0, "DD-r²SCAN": 36.0, "HISS": 36.0, "r²SCAN": 35.0}}], "electron_capture": {"reaction": "P_Si–v_O(+2) + e⁻ → P_Si–v_O(+1)", "centre": "attractive", "energy_released_eV": {"HSE06": 5.99, "DD-r²SCAN": 6.92, "HISS": 6.39, "r²SCAN": 5.56}, "barrier_rests_on_an_extended_curve_in": "HSE06, DD-r²SCAN and HISS", "barrier_on_the_curves_eV": {"DD-r²SCAN": "over 2.5"}, "Marcus's_barrier_eV": {"HSE06": 2.31, "DD-r²SCAN": "over 2.5", "HISS": 2.47, "r²SCAN": 1.98}, "emitted_light_eV": {"HSE06": 4.01, "DD-r²SCAN": 4.82, "HISS": 4.3, "r²SCAN": 3.63}, "its_width_at_0_K_eV": {"HSE06": 0.84, "DD-r²SCAN": 0.86, "HISS": 0.85, "r²SCAN": 0.82}, "absorbed_light_that_frees_the_carrier_eV": {"HSE06": 7.72, "DD-r²SCAN": 8.8, "HISS": 8.25}, "doubts_on_the_cross_section": "In HSE06 the capture releases over three times its relaxation energy, where one vibration gives far too little, and other routes usually take over. An attractive centre often captures much faster through its hydrogen-like states.", "direct_multiphonon_cross_section_at_300_K_cm²": {"HSE06": "under 1e-24", "DD-r²SCAN": "under 1e-24", "HISS": "under 1e-24", "r²SCAN": "under 1e-24"}, "in_HSE06": {"coupling_eV_per_u½Å": 0.066, "coupling_taken_at": "P_Si–v_O(+1)", "Sommerfeld_factor_at_300_K": 51.0}}, "hole_capture": {"reaction": "P_Si–v_O(+1) + h⁺ → P_Si–v_O(+2)", "centre": "repulsive", "energy_released_eV": {"HSE06": 1.83, "DD-r²SCAN": 3.66, "HISS": 2.58, "r²SCAN": 1.04}, "barrier_rests_on_an_extended_curve_in": "r²SCAN", "barrier_on_the_curves_eV": {"HSE06": 0.0, "HISS": 0.09, "r²SCAN": 0.06}, "Marcus's_barrier_eV": {"HSE06": 0.0, "DD-r²SCAN": 0.35, "HISS": 0.05, "r²SCAN": 0.08}, "emitted_light_eV": {"HSE06": 0.1, "DD-r²SCAN": 1.78, "HISS": 0.72}, "its_width_at_0_K_eV": {"DD-r²SCAN": 0.78}, "absorbed_light_that_frees_the_carrier_eV": {"HSE06": 3.81, "DD-r²SCAN": 5.76, "HISS": 4.67, "r²SCAN": 2.98}, "no_cross_section": "No usable electron–phonon coupling was obtained."}, "agreement_between_methods": {"the_level_lies": {"in the gap's lower half": "HSE06, DD-r²SCAN, HISS and r²SCAN"}, "the_lower_barrier_on_the_curves_is": {"the hole's": "HSE06, DD-r²SCAN, HISS and r²SCAN"}, "the_electron's_capture_is": {"inverted": "HSE06, DD-r²SCAN, HISS and r²SCAN"}, "the_hole's_capture_is": {"inverted": "HSE06, DD-r²SCAN and HISS", "not inverted": "r²SCAN"}, "range_of_λ_among_the_hybrids_as_percent_of_its_mean": 7}, "atoms_in_HSE06": {"orbital_that_takes_the_carrier": "By Löwdin's projections at x = 0.5 and one k-point, which can make like atoms differ, it has 62% on P1 (mostly p), 12% on O2 (mostly p), 9% on O3 (mostly p) and 8% on O1 (mostly p), and 0% on the half of the atoms that is furthest from the defect.", "bonds_and_near_distances_that_change_most_Å_from_+2_to_+1": ["Si1–P1 4.586 → 4.301", "O2–P1 1.530 → 1.627", "O1–P1 1.521 → 1.608", "O3–P1 1.531 → 1.615", "Si2–O3 1.689 → 1.622", "Si4–O1 1.683 → 1.617", "Si3–O2 1.681 → 1.625"], "shortest_distances_between_a_vacancy's_neighbours_Å": ["Si–P 4.59 → 4.30 (3.06 in the perfect crystal)"], "columns": "atom | place at x = 0, in Å from the defect's middle | move to x = 1, in Å | moments at x = 0 and 1, in μB | Bader charges likewise", "nearest_atoms": ["Si1 | -1.24 1.17 -1.45 | 0.01 -0.01 0.00 | 0.01 0.00 | 3.33 3.33", "P1 | 1.09 -1.62 1.34 | -0.08 0.28 -0.11 | 0.62 0.00 | 3.11 2.40", "O1 | 2.46 -1.51 2.00 | -0.01 0.04 -0.06 | 0.09 0.00 | -1.61 -1.64", "O2 | 0.04 -2.04 2.37 | 0.06 -0.01 0.01 | 0.12 0.00 | -1.59 -1.62", "O3 | 1.12 -2.59 0.16 | -0.01 0.04 0.00 | 0.10 0.00 | -1.59 -1.63", "O4 | -1.59 1.80 -0.04 | 0.00 0.01 -0.01 | 0.00 0.00 | -1.67 -1.67", "O5 | -1.62 -0.36 -1.52 | -0.01 0.00 -0.02 | 0.00 0.00 | -1.67 -1.67", "O6 | 0.28 1.36 -1.89 | 0.00 0.00 -0.02 | 0.00 0.00 | -1.66 -1.66", "O7 | -2.17 2.14 -2.67 | 0.00 0.00 -0.01 | 0.00 0.00 | -1.70 -1.70", "Si2 | 2.13 -3.74 -0.54 | -0.05 0.07 0.06 | 0.01 0.00 | 3.35 3.35", "Si3 | -1.46 -1.75 3.09 | 0.10 -0.02 -0.03 | 0.01 0.00 | 3.35 3.35", "Si4 | 3.58 -1.93 3.19 | -0.09 0.03 -0.08 | 0.01 0.00 | 3.35 3.35"]}, "curves_in_HSE06": {"columns": "x | Q in u½Å | the cell's energy in eV above its own minimum, of P_Si–v_O(+2) | of P_Si–v_O(+1). Brackets mark a point that the curve leaves out, as one charge's electrons are changing their state there or before it, and a dash one that wasn't obtained.", "points": ["-1.47 | -3.38 | 2.575 | (7.533)", "-1.05 | -2.42 | 1.383 | 5.948", "-0.67 | -1.55 | 0.588 | 4.263", "-0.32 | -0.73 | 0.134 | 2.774", "0.00 | 0.00 | 0.000 | 1.650", "0.25 | 0.58 | 0.087 | 0.945", "0.50 | 1.15 | 0.351 | 0.425", "0.75 | 1.73 | 0.790 | 0.107", "1.00 | 2.31 | 1.394 | 0.000", "1.29 | 2.97 | 2.238 | 0.140", "1.59 | 3.67 | (3.118) | 0.596", "1.91 | 4.41 | – | 1.391", "2.26 | 5.20 | – | 2.585"]}, "host_crystal": {"primitive_cell_Å": ["4.9192 0.0000 0.0000", "-2.4596 4.2602 0.0000", "0.0000 0.0000 5.4160"], "supercell_matrix": [[-2, 1, 0], [-2, -3, 0], [2, 1, 2]], "nearest_image_Å": 13, "means_over_directions_in_r²SCAN": {"optical_permittivity": 2.4, "static_permittivity": 4.5, "mean_longitudinal_optical_phonon_meV": 124}, "masses_of_one_band_and_valley_in_HSE06": {"electron": {"density_of_states": 0.49, "harmonic_mean": 0.49}, "hole": {"density_of_states": 4.2, "harmonic_mean": 3.0}}}, "notes_on_the_results": {"notes_with_values_in_HSE06_unless_they_name_another_method": ["This P_Si–v_O(+1) lies 0.60 eV above the lowest that was found at that charge, and so is metastable. The level between the two charges' lowest states is at 1.23 eV from the valence band's edge.", "A level that involves a strongly relaxed state can depend on the cell. "]}, "run_times": ["HSE06 relaxation and search for lower electronic states in our DFT code, 4 runs (143 atoms): 17 to 42 s each on one H200.", "HSE06 in our DFT code: both charges' relaxations, the points of both curves, and the searches for lower electronic states (143 atoms): 131 s on one H200.", "HSE06 relaxation of the perfect supercell, and band edges in the primitive cell, in our DFT code (144 atoms): 15 s on one H200.", "HSE06 electron–phonon couplings with the band edges in our DFT code (143 atoms): 101 s on one H200.", "DD-r²SCAN in our DFT code: both charges' relaxations, the points of both curves, and the searches for lower electronic states (143 atoms): 192 s on one H200.", "DD-r²SCAN relaxation of the perfect supercell, and band edges in the primitive cell, in our DFT code (144 atoms): 14 s on one H200.", "HISS in our DFT code: both charges' relaxations, the points of both curves, and the searches for lower electronic states (143 atoms): 175 s on one H200.", "HISS relaxation of the perfect supercell, and band edges in the primitive cell, in our DFT code (144 atoms): 24 s on one H200.", "r²SCAN in our DFT code: both charges' relaxations, the points of both curves, and the searches for lower electronic states (143 atoms): 972 s on 32 vCPUs (Intel Xeon).", "r²SCAN relaxation of the perfect supercell, and band edges in the primitive cell, in our DFT code (144 atoms): 10 s on 32 vCPUs (AMD EPYC)."]}